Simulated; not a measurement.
{"formula": "Ag2Si2O5", "space_group": "Pbcn", "property": "electric field gradients and quadrupole couplings", "method": {"name": "r²SCAN", "program": "dft", "known_error": "In our tests on 74 crystals, 83 quadrupole couplings of various elements lay typically 10% from the measured ones, and within 25% four times in five, though small ones can be far off."}, "notes": ["The gradients are for atoms at rest. Vzz is the tensor's principal value of largest size. A coupling is the size of eQVzz/h, for the isotope's tabulated quadrupole moment Q (Stone, IAEA, INDC(NDS)-0833, 2021). A site's number counts its element's sites in the structure's order.", "The remaining notes are on the crystal's structure and ground state.", "r²SCAN puts Cu's and Ag's filled d levels too high, so such a compound's gap is typically 0.8 to 1.5 eV too narrow, and can close."], "values": {"sites": {"Ag": {"Vzz_1e21_V_per_m2": -8.8, "asymmetry": 0.55}, "Si": {"Vzz_1e21_V_per_m2": -2.35, "asymmetry": 0.18}, "O1": {"Vzz_1e21_V_per_m2": 9.59, "asymmetry": 0.09, "Vzz_axis": "towards a neighbouring Si", "isotope": "17O", "quadrupole_coupling_size_MHz": 5.94, "highest_NQR_line_MHz": 1.78}, "O2": {"Vzz_1e21_V_per_m2": 4.75, "asymmetry": 0.43, "Vzz_axis": "towards a neighbouring Si", "isotope": "17O", "quadrupole_coupling_size_MHz": 2.94, "highest_NQR_line_MHz": 0.854}, "O3": {"Vzz_1e21_V_per_m2": 8.27, "asymmetry": 0.42, "Vzz_axis": "at 21° to its shortest bond (to Si)", "isotope": "17O", "quadrupole_coupling_size_MHz": 5.12, "highest_NQR_line_MHz": 1.49}}}, "structure": {"cell": {"a": 6.337, "b": 4.922, "c": 16.201}, "sites": [["Ag", "8d", 0.1163, 0.2285, 0.0384], ["Si", "8d", 0.1076, 0.2352, 0.8381], ["O", "4c", 0, 0.7037, 0.25], ["O", "8d", 0.0453, 0.3041, 0.586], ["O", "8d", 0.1751, 0.0855, 0.3434]], "relaxed_in": "r²SCAN", "starting_structure": "a calculated one from the Materials Cloud three-dimensional crystals database, as copied in the data set Massive Atomic Diversity"}, "ground_state": {"method": "r²SCAN", "program": "dft", "energy_above_hull_meV_per_atom": 40, "magnetic_order": "none"}, "notes_on_the_results": {"notes": ["By Löwdin's projections, O1's p orbital along the axis of Vzz holds 1.59 electrons, and the two across it 1.82 each on average; O2's p orbital along the axis of Vzz holds 1.66 electrons, and the two across it 1.78 each on average; O3's p orbital along the axis of Vzz holds 1.59 electrons, and the two across it 1.81 each on average. These counts move charge from anions to cations, so they compare only between sites with like neighbours, and to about 0.03 electron. In our tests such counts followed large changes of a gradient, but not always those of about 10%."]}, "run_times": {"this_property": ["r²SCAN single point with electric field gradients (36 atoms, 80 k-points): 9 s on 16 vCPUs (AMD EPYC).", "r²SCAN single point (36 atoms, 80 k-points): 13 s on 16 vCPUs (AMD EPYC).", "Together these used 5.9 vCPU-minutes."]}}